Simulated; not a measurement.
{"formula": "TiNbI6", "space_group": "C2/m", "property": "refractive index and optical absorption", "method": {"name": "r²SCAN+U+rVV10 by independent particles, moved to HSE06's gap, without excitons, local fields, phonons or spin–orbit coupling", "program": "dft", "known_error": "We have no test on magnets, and in our tests on 54 other crystals with direct gaps over 1.2 eV, it missed the refractive index measured below the gap by 3% on average."}, "notes": ["Spin–orbit coupling, which is left out, may change the gap and this spectrum.", "HSE06 can hold up moments and open a false gap in a compound that is really a metal, as many with one d electron or a mixed valence are.", "The onsets share the error of HSE06's gap. In our tests on 44 magnetic insulators of 3d metals, HSE06 missed the measured gap, mostly an edge of absorption, by 0.7 eV on average, and was usually too wide.", "Coordinates of k are in the reciprocal axes of the conventional cell.", "The remaining notes are on the crystal's structure and ground state.", "r²SCAN+U+rVV10 can choose the wrong magnetic order, or give one to a crystal that really has none.", "With a U, an order of the d orbitals can distort a crystal far more than it really does."], "caution": "Some of these results are doubtful; see the notes after them.", "values": {"refractive_index_at_long_wavelengths": 2.52, "electronic_permittivity": 6.41, "refractive_index_at_589_nm": 2.12, "refractive_index_at_589_nm_by_polarisation": {"along c": 1.47, "along a": 2.44, "along b": 2.46}, "birefringence_at_long_wavelengths": 0.51, "birefringence_at_589_nm": 0.991, "abbe_number": null, "onset_of_direct_absorption_at_1_per_μm_eV": 1.07, "onset_above_band_gap_eV": 0.08, "onset_of_direct_absorption_at_10_per_μm_eV": 1.53, "direct_absorption_at_589_nm_per_μm": 5.8, "efficiency_of_an_ideal_solar_cell_0.5_μm_thick_by_direct_absorption_percent": 27.4}, "structure": {"cell": {"a": 7.172, "b": 12.38, "c": 13.313, "beta": 90.5}, "sites": [["Ti", "2a", 0, 0, 0], ["Ti", "2c", 0, 0, 0.5], ["Nb", "4i", 0.0038, 0, 0.2473], ["I", "4i", 0.3173, 0, 0.6247], ["I", "4i", 0.323, 0, 0.1204], ["I", "8j", 0.1597, 0.1603, 0.8771], ["I", "8j", 0.1608, 0.1599, 0.3723]], "relaxed_in": "r²SCAN+U+rVV10 (U = 1.4 eV on Ti)", "starting_structure": "a calculated one from the Open Quantum Materials Database"}, "ground_state": {"method": "r²SCAN+U+rVV10", "program": "dft", "energy_above_hull_meV_per_atom": 38, "magnetic_order": "ferrimagnetic"}, "notes_on_the_results": {"notes": ["Every transition is moved up by 0.76 eV, which makes the least direct gap 1.00 eV, as in HSE06. That is also its band gap, to within 0.02 eV.", "The transition across r²SCAN+U+rVV10's least direct gap, at the zone-boundary point k = (0, 1, 0), is forbidden or nearly so: its Kane energy 2|p|²/m is under 0.01 eV. The first transition at that point whose mean Kane energy is 1 eV or more lies 2.03 eV higher.", "The polarisations' onsets lie close together: their spread, from where one reaches 1 per μm to where all do, is 0.07 eV.", "Up to 8 eV, the mean ε₂, smoothed by 0.1 eV, has peaks of 4.2 at 1.6 eV, 3.9 at 3.3 eV, 4.9 at 5.7 eV and 4.0 at 6.6 eV.", "Light of 589 nm lies above the direct gap, so the index there is the real part of a complex one, which we haven't tested and which can change fast with the wavelength. The mean index rises by 0.4793 from 656 to 486 nm, for an Abbe number of 2.4, which doesn't count, since the crystal absorbs at or near those wavelengths.", "The mean indices, the absorption, its onsets and the efficiency are from n and k averaged over the three principal polarisations, whose permittivities are the eigenvalues of the complex tensor. The electronic permittivity is the mean of those eigenvalues in the static limit, and so needn't be the mean index squared. At 589 nm the three polarisations have indices of 1.47, 2.44 and 2.46, and coefficients 4πk/λ of 13, 2.6 and 1.9 per μm. Where the polarisations differ much, a real film or powder can be far from their mean, depending on its grains' size and orientation.", "Sunlight (AM1.5G) offers 49.0 mA/cm² above the band gap of 0.99 eV, of which a film 500 nm thick on a mirror, with no reflection at its front, absorbs 43.0. With only the radiative loss of a perfect absorber with that gap, a film's efficiency would be 27.4%. That is as uncertain as the absorption near the edge.", "The shift exceeds the gap that it corrects, so the strength of the absorption near the edge is uncertain. Where that absorption is strong, the index is uncertain too, even at long wavelengths. In a magnet one shift for all transitions is crude, and those within an ion's own shell, which colour many such crystals, are missing. Local fields would lower the index and the absorption most for light polarised perpendicular to its chains. If p, d or f levels of I form a band edge, spin–orbit coupling mixes them, which can brighten a weak or forbidden transition, though not one that parity forbids.", "The remaining notes are on the crystal's structure and ground state.", "The crystal's structure is within 0.1 Å of space group P-31m.", "The crystal's relaxation began in space group P-31m with 8 atoms in the primitive cell, and didn't keep that symmetry.", "The crystal has moments on Nb, which has no U, and in our tests on such compounds so narrow a gap in r²SCAN+U+rVV10 was typically a seventh of HSE06's."]}, "run_times": {"this_property": ["HSE06 single point with band energies, 3 runs (16 atoms, 18 k-points, spin-polarised): from 1.9 min to 2.7 min (both of those: bands at 4 k-points) on 32 vCPUs (Intel Xeon), summing to 7.0 min.", "PBEsol+U single point, 2 runs (16 atoms, 4 k-points, spin-polarised): 12 to 14 s each on 4 vCPUs (Intel Xeon).", "PBEsol+U search for the lowest filling of the orbitals (16 atoms, 4 k-points, spin-polarised, light settings): 6.8 min on 4 vCPUs (Intel Xeon).", "r²SCAN+U+rVV10 single point with independent-particle optics (16 atoms, 75 k-points, 249 bands, k·p interpolation between the k-points, spin-polarised): 3.6 min on 16 vCPUs (Intel Xeon).", "r²SCAN+U+rVV10 single point with independent-particle optics (16 atoms, 75 k-points, 1 k-point for the optics, 42 empty bands, spin-polarised): 3.0 min on 16 vCPUs (Intel Xeon).", "Together these used 5.9 vCPU-hours."]}}